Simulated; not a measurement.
{"formula": "KY2Ti2O5S2", "space_group": "P4/mmm", "property": "magnetic ordering temperature, exchange couplings and magnons", "method": {"name": "r²SCAN linear response, with a classical Monte Carlo", "program": "The DFT code and UppASD 6.0.2"}, "notes": ["These values belong to the calculated collinear order, which may well not be the real one, and another order would have others.", "The spins are turned slightly, with all the electrons free to relax, and the energy is mapped on E = −Σ J e·e over pairs of unit vectors, so a positive J favours parallel spins.", "The Curie–Weiss temperature is much rougher than an ordering temperature, and can have the wrong sign where couplings compete.", "A coupling's neighbours are the number of such pairs that an atom of its first site has, on average.", "The remaining notes are on the crystal's structure and ground state.", "Without a U, r²SCAN can turn an insulating oxide or halide with moments into a metal.", "r²SCAN can give a metal moments that are too large, or that the real one lacks, and can choose the wrong order."], "caution": "Some of these results are doubtful; see the notes after them.", "structure": {"cell": {"a": 3.704, "c": 14.878}, "sites": [["K", "1a", 0, 0, 0], ["Y", "2g", 0, 0, 0.242], ["Ti", "2h", 0.5, 0.5, 0.3787], ["O", "1d", 0.5, 0.5, 0.5], ["O", "4i", 0, 0.5, 0.3329], ["S", "2h", 0.5, 0.5, 0.1497]], "relaxed_in": "r²SCAN", "starting_structure": "a measured one from the Crystallography Open Database"}, "values": {"curie_temperature_K": 217, "mean_field_temperature_K": 579, "curie_weiss_temperature_K": 579, "model_keeps_the_order": true, "magnon_bandwidth_meV": 1150, "mean_spins_with_what_they_induce_μB": {"Ti": 0.5}, "chief_couplings": [{"pair": "Ti–Ti", "distance_Å": 3.61, "neighbours": 1, "J_meV": 60.4}, {"pair": "Ti–Ti", "distance_Å": 3.7, "neighbours": 4, "J_meV": 25.6}, {"pair": "Ti–Ti", "distance_Å": 5.17, "neighbours": 4, "J_meV": 1.0}, {"pair": "Ti–Ti", "distance_Å": 5.24, "neighbours": 4, "J_meV": 0.49}, {"pair": "Ti–Ti", "distance_Å": 6.36, "neighbours": 4, "J_meV": -4.5}]}, "ground_state": {"method": "r²SCAN", "program": "dft", "energy_above_hull_meV_per_atom": 47, "magnetic_order": "ferromagnetic", "kind_of_order_is_decided_in_this_method": false}, "notes_on_the_results": {"notes": ["An oxide or a halide without a gap is often a false metal, whose couplings can be far from the real crystal's.", "In this calculation it is a metal.", "All of one atom's couplings add up to: Ti +150 meV. The model fades them out between 12 and 24 Å, and each sum is of the faded ones, though the chief couplings are given whole.", "This order isn't quite stable in the model, but cooling it in UppASD finds nothing that is lower by a thousandth of its energy.", "In one direction its order has next to no stiffness, since its layers or chains are hardly coupled or since couplings cancel, and a lone layer or chain of such spins never quite orders. So the Monte Carlo's figure is only an estimate: the temperature at which the order spreads across the finite sample that was simulated, or across one of its layers. Whether and where the real crystal orders would depend on its anisotropy and on quantum fluctuations, which are left out.", "The magnons are from linear spin-wave theory without anisotropy, and some spins twist almost freely, at least in one direction, so no stiffness is given for the long waves. The higher magnons would be broadened by the electrons' spin flips. The model holds these small moments at a fixed size, so its magnons may be far off.", "The response is on a k-mesh of 676 points, with a smearing of 0.1 eV.", "Moments this small change their size as they turn, which the model leaves out, so the temperatures may be wrong by a factor of two or more.", "A metal's distant couplings converge slowly. In our test on 142 metals of up to 16 atoms, by the force theorem, a k-mesh 1.5 times as fine, with the couplings faded out by 36 Å, changed the mean-field temperature by a median 1%. It changed those stiffnesses and magnon speeds that we would give as values by a median 3%, and one in ten by over 14%, and it reversed the order's stability against small turns in 9 of the metals.", "The remaining notes are on the crystal's structure and ground state.", "The magnetic order is undecided, since the lowest states are too close to rank with confidence.", "The Ti ions lie on a symmetry axis and, by a rough count from the net moment, may have their d level partly filled, and no run started from a Jahn–Teller distortion that alternates from ion to ion. So r²SCAN could have missed a gap that needs such a distortion, or an order of the orbitals or charges.", "The ground state's Fermi level lies about 0.5 eV above a gap of about 2.2 eV, with 1 electron between them for every 12 atoms."]}, "run_times": {"this_property": ["r²SCAN single point (12 atoms, 72 k-points, spin-polarised, light settings): 12 s on 4 vCPUs (AMD EPYC).", "r²SCAN single point with exchange couplings (12 atoms, 676 k-points, spin-polarised): 3.9 min on 8 vCPUs (Intel Xeon).", "UppASD, classical Heisenberg Monte Carlo temperature scan with the model's ground state and spin waves (2 spins and 593 couplings per cell, supercells of some thousands of spins): 4.6 min on 2 vCPUs (AMD EPYC).", "Together these used 42 vCPU-minutes."]}}